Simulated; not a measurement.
{"formula": "In3GaO6", "space_group": "Ia-3", "property": "point defect", "of": {"defect": "Co on Ga's site"}, "method": {"name": "HSE06 supercell at one k-point, with the atoms held where r²SCAN left them after a search in PBEsol, and corrected for its size", "program": "VASP 6.6.1, with our DFT code for the band gap and the permittivities, and pydefect 0.10.1 for the correction", "known_error": "Twelve levels of V to Ni in five semiconductors, none an oxide or halide, lay 0.2 eV too near the valence band on average and up to 0.75."}, "notes": ["Where Co has a partly filled d or f shell, its levels are less sure, since its structures and spins are r²SCAN's, and a hybrid too can misplace such a shell.", "An electron that might trap itself beside it wasn't sought. Only the nearest neighbours are listed, so longer bonds may be left out.", "The remaining notes are on the crystal's structure and ground state.", "The gap of an oxide of Zn, Cd, In or tetravalent Sn in r²SCAN is often half the real one."], "caution": "Some of these results are doubtful; see the notes after them.", "values": {"host_band_gap_eV": 2.75, "stable_charges": [1, 0, -1], "transition_levels": [{"charges": "+1/0", "above_valence_band_eV": 0.78, "below_conduction_band_eV": 1.96}, {"charges": "0/-1", "above_valence_band_eV": 1.77, "below_conduction_band_eV": 0.98}]}, "structure": {"cell": {"a": 9.935}, "sites": [["In", "24d", 0.2864, 0, 0.25], ["Ga", "8a", 0, 0, 0], ["O", "48e", 0.0868, 0.1331, 0.6291]], "relaxed_in": "r²SCAN", "starting_structure": "an ordered model of a disordered alloy, made by putting other elements into a structure from the Materials Project or the Crystallography Open Database and relaxing it with the learned potential PET-OMat"}, "ground_state": {"method": "r²SCAN", "program": "our DFT code", "energy_above_hull_meV_per_atom": 39, "magnetic_order": "none"}, "notes_on_the_results": {"notes": ["Charges from +4 to −2 were calculated, in a supercell of 80 atoms whose images lie 9.9 Å apart. There, at one mean-value k-point, away from Γ, VASP relaxed 30 defect structures with PBEsol, and then, with r²SCAN, the best at each charge that the defect held. A relaxation stops, often at its first step in the second functional, once it is predicted to gain under 4 meV more in the first or 8 meV in the second, and that gain is counted. One that runs out of steps may have up to 50 meV left. The size correction (after Kumagai and Oba) uses a static permittivity of 11.2.", "VASP then ran HSE06 on four of the defect's structures and on the perfect cell, with the atoms held. Those are the states that were stable in r²SCAN or might become so, and the hybrid hasn't tested any other charge. The valence-band top is the perfect cell's highest level, moved by r²SCAN's step from its k-point to the true top, and the gap of 2.7 eV is HSE06's by our DFT code.", "As the Fermi level rises through the gap, the defect's charge goes from +1 to 0, then −1. (+1/0) lies 0.78 eV above the valence-band top and 1.96 eV below the conduction-band bottom. (0/−1) lies 1.77 eV above the valence-band top and 0.98 eV below the conduction-band bottom.", "Counting from the valence-band top, the study from r²SCAN's energies, in the same gap, has (+2/+1) at 0.38 eV; (+1/0) at 1.23 eV; (0/−1) at 2.56 eV.", "At a charge of 0, it has 6 O at 1.97 Å, where Ga had 6 O at 2.03 Å. At a charge of −1, with three unpaired electrons and 93% of the atoms' spin on one Co, it has 6 O at 2.11 to 2.14 Å, where Ga had 6 O at 2.03 Å. At a charge of +1, with one unpaired electron and 81% of the atoms' spin on one Co, it has 6 O at 1.93 Å, where Ga had 6 O at 2.03 Å.", "In HSE06 some of the charge is in a band at a charge of +2, so that state is left out.", "HSE06 often makes so wide a gap too narrow, by a few tenths of an eV or, in the widest, by over 2 eV, so levels may lie further from one edge or both than is given, and one just inside the true gap may be missed.", "The remaining notes are on the crystal's structure and ground state.", "Another structure of this formula, one from Alexandria in space group R-3, lies 19 meV per atom below the crystal."]}, "run_times": {"this_property": ["Our DFT code, r²SCAN single point (40 atoms, 3×3×3 k-mesh): 15 s on 4 vCPUs (Intel Xeon Platinum 8259CL).", "Our DFT code, HSE06 single point with band energies (40 atoms, 3×3×3 k-mesh, bands at 2 k-points): 2.5 min on 16 vCPUs (AMD EPYC).", "Our DFT code, r²SCAN single point with band energies (40 atoms, 32 k-points, bands at 4 k-points): 28 s on 4 vCPUs (AMD EPYC).", "Our DFT code, r²SCAN DFPT Γ-point phonons, permittivity and Born charges with their ground state (40 atoms, 32 k-points, 32-point k-mesh for the density and further k-points of its own for the field's response): 2.5 min on 16 vCPUs (AMD EPYC).", "pydefect, finite-size charge corrections, 38 runs: 1 to 3 s each on 4 vCPUs (AMD EPYC), summing to 88 s.", "Its runs, timed or not, include those on the perfect crystal, and the semilocal search for the defect's structures."]}}